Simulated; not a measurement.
{"formula": "MgO", "space_group": "Fm-3m", "property": "a dopant's or impurity's charge states, levels and formation energy", "of": {"defect": "Ag on Mg's site"}, "series": ["Guests on Mg's site in MgO (Fm-3m)", "Ag on Mg's site in different crystals"], "results": {"r²SCAN": {"method": {"name": "r²SCAN supercell at one k-point, searched from several starting structures in PBEsol, corrected for its size, and set against HSE06's band edges", "program": "VASP 6.6.1 for the supercells and the alignment of the band edges, and our DFT code for the host's permittivities, gap in HSE06 and competing phases, with our own scripts for the search, the relaxations and the size correction", "known_error": "As it's run here, against 33 measured levels of 4d and 5d metals on a site (21 in Si or Ge), this method was 0.18 eV off on average, or 14% of the gap (35% at worst), and mostly too high, where guessing mid-gap is 26% off. Any that it didn't find in the gap (5) count as at its edge. That passed our mark. As it's run here, 23 levels of single acceptors were 0.20 eV from measured ones on average, or 48% of their mean depth, and mostly too deep. It gave no value for 1 more, which may be the harder ones. The tests of the method as it's run here weren't blind: the calculation, and our rules for which values count, were refined after results on those cases had been seen, though nothing was fitted to them. With earlier builds and no larger supercell, a blind test missed our pass mark on 15 acceptors, whose depths were 0.20 eV from measured ones on average (75% of the mean depth), and mostly too large. Formation energies were checked only for 8 interstitial 3d metals in Si, and were 0.43 eV (16%) from measured ones on average, and mostly too low.", "formation_energies": "They are VASP's, and aren't shifted to our DFT code's, since no repeat in that code gave one. Only one of the host's elements is set by our DFT code's formation energy of the host. VASP's PAW files here are lighter, and on 247 binary compounds such files' formation energies differed from our DFT code's by 2% on average, but by up to 0.6 eV an ion in oxides."}, "values": {"stable_charges": null, "transition_levels": null, "formation_energy_with_fermi_level_at_valence_band_top_eV": null, "formation_energy_with_fermi_level_in_mid_gap_eV": null}}, "HSE06": {"method": {"name": "HSE06 supercell at one k-point, with the atoms relaxed from where r²SCAN left them after a search in PBEsol, and corrected for its size", "program": "Our DFT code, after the semilocal runs in VASP 6.6.1, with our own scripts for the search, the relaxations and the size correction", "known_error": "As it's run here, against 33 measured levels of 4d and 5d metals on a site (21 in Si or Ge), this method was 0.12 eV off on average, or 10% of the gap (32% at worst), and mostly too high, where guessing mid-gap is 26% off. Any that it didn't find in the gap (6) count as at its edge. That passed our mark. As it's run here, 22 levels of single acceptors were 0.12 eV from measured ones on average, or 29% of their mean depth. It gave no value for 2 more, which may be the harder ones. The tests of the method as it's run here weren't blind: the calculation, and our rules for which values count, were refined after results on those cases had been seen, though nothing was fitted to them."}, "values": {"stable_charges": null, "transition_levels": null}}, "DD-RSH-CAM": {"method": {"name": "DD-RSH-CAM supercell at one k-point, with the atoms relaxed from where r²SCAN left them after a search in PBEsol, and corrected for its size", "program": "Our DFT code, after the semilocal runs in VASP 6.6.1, with our own scripts for the search, the relaxations and the size correction", "known_error": "As it's run here, against 31 measured levels of 4d and 5d metals on a site (21 in Si or Ge), this method was 0.17 eV off on average, or 13% of the gap (32% at worst), and mostly too high, where guessing mid-gap is 25% off. Any that it didn't find in the gap (6) count as at its edge. That passed our mark. It gave no value for 2 more. As it's run here, 20 levels of single acceptors were 0.53 eV from measured ones on average, or 122% of their mean depth, and mostly too deep. We count that as a miss. It gave no value for 4 more, which may be the harder ones. The tests of the method as it's run here weren't blind: the calculation, and our rules for which values count, were refined after results on those cases had been seen, though nothing was fitted to them."}, "values": {"stable_charges": null, "transition_levels": null}}}, "agreement": "No functional gave this defect settled charges or levels, so there are none to compare.", "explaining_quantities": {"about": "These are for the first supercell, and the charges that came out stable, except those whose energy is only an estimate. Each functional relaxes from the last one's structure, and stops once it's predicted to gain under 8 meV more (16 in r²SCAN, after its first step), so distances may be a few hundredths of an Å off its own minimum, or still the last one's. One k-point can split bonds that should be equal, by as much as 6% for a soft centre in a narrow gap, and so a splitting of that size doesn't show a real distortion. A guest's move off its site may be false too. Orbitals are Kohn–Sham ones at the supercell's one k-point, which misses the band edges, and count from that functional's own valence-band top with no correction for the cell's charge, so they aren't transition levels. The nearest atoms needn't all be bonded.", "host_band_edges_on_r²SCAN's_structure_with_the_mean_potentials_aligned": {"r²SCAN": {"valence_band_top_eV": 0.0, "conduction_band_bottom_eV": 5.66}, "HSE06": {"valence_band_top_eV": -0.84, "conduction_band_bottom_eV": 5.7}}, "r²SCAN": {"moments_and_shares": "within VASP's atomic spheres", "nearest_atoms_of_the_replaced_atom_Å": {"O": [2.1, 2.1, 2.1, 2.1, 2.1, 2.1]}, "by_charge": {"+2": {"is_settled": false, "no_atom_moved_in_this_functional": true, "nearest_atoms_Å": {"O": [2.03, 2.03, 2.07, 2.07, 2.18, 2.18]}, "guest_off_its_site_Å": 0.0, "largest_move_of_a_host_atom_Å": 0.08, "the_cell's_moment_μB": 1, "moment_on_the_guest_μB": 0.31, "highest_filled_orbital": {"eV": -0.07, "percent_on_the_guest": 30}, "lowest_empty_orbital": {"eV": 0.46, "percent_on_the_guest": 38}}, "+1": {"is_settled": false, "no_atom_moved_in_this_functional": true, "nearest_atoms_Å": {"O": [2.16, 2.16, 2.16, 2.16, 2.16, 2.16]}, "guest_off_its_site_Å": 0.0, "largest_move_of_a_host_atom_Å": 0.06, "the_cell's_moment_μB": 2, "moment_on_the_guest_μB": 0.72, "highest_filled_orbital": {"eV": 0.18, "percent_on_the_guest": 34}, "lowest_empty_orbital": {"eV": 1.32, "percent_on_the_guest": 44}}, "0": {"is_settled": false, "no_atom_moved_in_this_functional": true, "nearest_atoms_Å": {"O": [2.18, 2.18, 2.19, 2.19, 2.3, 2.3]}, "guest_off_its_site_Å": 0.0, "largest_move_of_a_host_atom_Å": 0.2, "the_cell's_moment_μB": 1, "moment_on_the_guest_μB": 0.45, "highest_filled_orbital": {"eV": 1.36, "percent_on_the_guest": 48}, "lowest_empty_orbital": {"eV": 1.81, "percent_on_the_guest": 53}}, "-1": {"is_settled": false, "no_atom_moved_in_this_functional": true, "nearest_atoms_Å": {"O": [2.3, 2.3, 2.3, 2.3, 2.3, 2.3]}, "guest_off_its_site_Å": 0.0, "largest_move_of_a_host_atom_Å": 0.2, "the_cell's_moment_μB": 0, "highest_filled_orbital": {"eV": 2.13, "percent_on_the_guest": 62}, "lowest_empty_orbital": {"eV": 6.22, "percent_on_the_guest": 11}}}}, "HSE06": {"moments_and_shares": "Hirshfeld's and Voronoi's, in our DFT code", "nearest_atoms_of_the_replaced_atom_Å": {"O": [2.1, 2.1, 2.1, 2.1, 2.1, 2.1]}, "by_charge": {"+2": {"is_settled": false, "nearest_atoms_Å": {"O": [2.01, 2.01, 2.03, 2.03, 2.17, 2.17]}, "guest_off_its_site_Å": 0.0, "largest_move_of_a_host_atom_Å": 0.09, "the_cell's_moment_μB": 1, "moment_on_the_guest_μB": 0.31, "highest_filled_orbital": {"eV": -0.09, "percent_on_the_guest": 21}, "lowest_empty_orbital": {"eV": 1.75, "percent_on_the_guest": 35}}, "+1": {"is_settled": false, "nearest_atoms_Å": {"O": [2.15, 2.15, 2.15, 2.15, 2.15, 2.15]}, "guest_off_its_site_Å": 0.0, "largest_move_of_a_host_atom_Å": 0.04, "the_cell's_moment_μB": 2, "moment_on_the_guest_μB": 0.78, "highest_filled_orbital": {"eV": 0.12, "percent_on_the_guest": 25}, "lowest_empty_orbital": {"eV": 2.54, "percent_on_the_guest": 40}}, "0": {"is_settled": false, "nearest_atoms_Å": {"O": [2.16, 2.16, 2.17, 2.17, 2.3, 2.3]}, "guest_off_its_site_Å": 0.0, "largest_move_of_a_host_atom_Å": 0.2, "the_cell's_moment_μB": 1, "moment_on_the_guest_μB": 0.5, "highest_filled_orbital": {"eV": 1.27, "percent_on_the_guest": 36}, "lowest_empty_orbital": {"eV": 3.24, "percent_on_the_guest": 50}}, "-1": {"is_settled": false, "nearest_atoms_Å": {"O": [2.3, 2.29, 2.3, 2.3, 2.3, 2.3]}, "guest_off_its_site_Å": 0.0, "largest_move_of_a_host_atom_Å": 0.2, "the_cell's_moment_μB": 0, "highest_filled_orbital": {"eV": 1.95, "percent_on_the_guest": 51}, "lowest_empty_orbital": {"eV": 7.17, "percent_on_the_guest": 5}}}}, "DD-RSH-CAM": {"moments_and_shares": "Hirshfeld's and Voronoi's, in our DFT code", "nearest_atoms_of_the_replaced_atom_Å": {"O": [2.1, 2.1, 2.1, 2.1, 2.1, 2.1]}, "by_charge": {"+3": {"is_settled": false, "nearest_atoms_Å": {"O": [1.97, 1.97, 1.97, 1.97, 1.97, 1.97]}, "guest_off_its_site_Å": 0.0, "largest_move_of_a_host_atom_Å": 0.14, "the_cell's_moment_μB": 0, "highest_filled_orbital": {"eV": -0.38, "percent_on_the_guest": 0}, "lowest_empty_orbital": {"eV": 3.72, "percent_on_the_guest": 33}}, "+2": {"is_settled": false, "nearest_atoms_Å": {"O": [1.98, 1.99, 2.0, 2.0, 2.17, 2.18]}, "guest_off_its_site_Å": 0.01, "largest_move_of_a_host_atom_Å": 0.11, "the_cell's_moment_μB": 1, "moment_on_the_guest_μB": 0.3, "highest_filled_orbital": {"eV": -0.17, "percent_on_the_guest": 2}, "lowest_empty_orbital": {"eV": 3.92, "percent_on_the_guest": 38}}, "+1": {"is_settled": false, "nearest_atoms_Å": {"O": [2.13, 2.13, 2.13, 2.13, 2.13, 2.13]}, "guest_off_its_site_Å": 0.0, "largest_move_of_a_host_atom_Å": 0.04, "the_cell's_moment_μB": 2, "moment_on_the_guest_μB": 0.84, "highest_filled_orbital": {"eV": -0.14, "percent_on_the_guest": 17}, "lowest_empty_orbital": {"eV": 4.92, "percent_on_the_guest": 43}}, "0": {"is_settled": false, "nearest_atoms_Å": {"O": [2.16, 2.16, 2.16, 2.16, 2.31, 2.31]}, "guest_off_its_site_Å": 0.0, "largest_move_of_a_host_atom_Å": 0.21, "the_cell's_moment_μB": 1, "moment_on_the_guest_μB": 0.57, "highest_filled_orbital": {"eV": 1.06, "percent_on_the_guest": 29}, "lowest_empty_orbital": {"eV": 5.75, "percent_on_the_guest": 57}}, "-1": {"is_settled": false, "nearest_atoms_Å": {"O": [2.3, 2.3, 2.3, 2.3, 2.31, 2.31]}, "guest_off_its_site_Å": 0.0, "largest_move_of_a_host_atom_Å": 0.2, "the_cell's_moment_μB": 0, "highest_filled_orbital": {"eV": 1.7, "percent_on_the_guest": 45}, "lowest_empty_orbital": {"eV": 9.21, "percent_on_the_guest": 5}}}}}, "structure": {"host": {"relaxed_in": "r²SCAN", "relaxed_by": "our DFT code", "cell": {"a": 4.204}, "sites": [["Mg", "4a", 0, 0, 0], ["O", "4b", 0.5, 0.5, 0.5]], "starting_structure": "a measured one from the Crystallography Open Database"}, "defect_in_r²SCAN": {"supercell_vectors_Å": [[-6.306, 4.204, 6.306], [-6.306, -6.306, 4.204], [6.306, 4.204, 6.306]], "the_16_nearest_atoms_from_the_guest_by_charge_Å": {"+2, not settled": [["O", 0.0, 0.0, -2.03], ["O", 0.0, 0.0, 2.03], ["O", 0.0, 2.07, 0.0], ["O", 0.0, -2.07, 0.0], ["O", -2.18, 0.0, 0.0], ["O", 2.18, 0.0, 0.0], ["Mg", 0.0, 2.14, -2.13], ["Mg", 0.0, -2.14, -2.13], ["Mg", 0.0, -2.14, 2.13], ["Mg", 0.0, 2.14, 2.13], ["Mg", 2.15, 2.12, 0.0], ["Mg", 2.15, -2.12, 0.0], ["Mg", -2.16, 0.0, -2.12], ["Mg", -2.15, 2.12, 0.0], ["Mg", -2.15, -2.12, 0.0], ["Mg", 2.16, 0.0, -2.12]], "+1, not settled": [["O", 0.0, 2.16, 0.0], ["O", 0.0, -2.16, 0.0], ["O", 0.0, 0.0, 2.16], ["O", 0.0, 0.0, -2.16], ["O", -2.16, 0.0, 0.0], ["O", 2.16, 0.0, 0.0], ["Mg", 0.0, 2.12, 2.12], ["Mg", 0.0, -2.12, -2.12], ["Mg", 0.0, 2.13, -2.12], ["Mg", 0.0, -2.12, 2.12], ["Mg", -2.13, 0.0, 2.13], ["Mg", 2.13, 2.13, 0.0], ["Mg", -2.13, 0.0, -2.13], ["Mg", 2.13, 0.0, 2.13], ["Mg", -2.13, 2.13, 0.0], ["Mg", -2.13, -2.13, 0.0]], "0, not settled": [["O", 0.0, 0.0, 2.18], ["O", 0.0, 0.0, -2.18], ["O", 0.0, 2.19, 0.0], ["O", 0.0, -2.19, 0.0], ["O", -2.3, 0.0, 0.0], ["O", 2.3, 0.0, 0.0], ["Mg", 0.0, 2.11, -2.11], ["Mg", 0.0, -2.11, -2.11], ["Mg", 0.0, -2.11, 2.11], ["Mg", 0.0, 2.11, 2.11], ["Mg", -2.13, 0.0, 2.09], ["Mg", 2.13, 2.09, 0.0], ["Mg", 2.13, -2.09, 0.0], ["Mg", -2.13, 0.0, -2.09], ["Mg", 2.13, 0.0, 2.09], ["Mg", -2.13, 2.09, 0.0]], "-1, not settled": [["O", 0.0, 2.3, -0.01], ["O", 0.0, 0.0, 2.3], ["O", 0.0, -2.3, 0.0], ["O", 0.0, 0.0, -2.3], ["O", 2.3, 0.0, 0.0], ["O", -2.3, 0.0, 0.0], ["Mg", 0.0, 2.09, 2.08], ["Mg", 0.0, 2.08, -2.09], ["Mg", 0.0, -2.09, 2.09], ["Mg", 0.0, -2.09, -2.09], ["Mg", 2.09, 0.0, 2.09], ["Mg", -2.09, 2.09, 0.0], ["Mg", -2.09, 0.0, 2.09], ["Mg", 2.09, 2.09, 0.0], ["Mg", -2.09, -2.09, 0.0], ["Mg", 2.09, -2.09, 0.0]]}}}, "notes": {"on all the methods": ["Charges from +3 to −3 were calculated, in a supercell of 78 atoms whose images lie 9.9 Å apart. There, at one mean-value k-point, away from Γ, VASP relaxed 22 defect structures with PBEsol, and then, with r²SCAN, the best at each charge that the defect held. A relaxation stops, often at its first step in the second functional, once it is predicted to gain under 4 meV more in the first or 8 meV in the second (16 after its first step), and that gain is counted. One that runs out of steps may have up to 50 meV left. The size correction (after Kumagai and Oba) uses a static permittivity of 9.8.", "Only the nearest neighbours are listed, so longer bonds may be left out.", "Every value leaves out spin–orbit coupling, which in r²SCAN hardly changes the host's gap.", "The host was relaxed with its symmetry kept. On a coarser k-mesh that both codes took, VASP's gap with the supercell's PAW files differs from our DFT code's in HSE06 by −0.033 eV (−0.5%), and in DD-RSH-CAM by −0.105 eV (−1.2%). The conduction-band bottom is set by our DFT code's gap, so depths below it from VASP's cells would change by as much against VASP's own.", "DD-RSH-CAM's share of exact exchange comes from the electronic permittivity in r²SCAN, and wasn't made self-consistent. Fitted to the screening in the random-phase approximation on r²SCAN's bands, its inverse range is 1.47 Å⁻¹.", "The search can miss a lower structure. In the quickest 59 settled defects of a random sample, twelve further random starting structures at each charge that they held lowered the least energy at some Fermi level by over 0.1 eV in 8, in r²SCAN's first supercell, and by up to 1.3 eV (26% of that gap). This record's search had no such random structures.", "To scale any error here, 0.1 eV is 1.5% of this crystal's gap in HSE06. The tests and other runs of ours that the methods' notes cite mostly used earlier builds of the programs."], "on r²SCAN": ["The band edges are HSE06's, by our DFT code, 6.5 eV apart, with the top placed by VASP. Aligned by the mean electrostatic potential, HSE06's valence-band top lies 0.84 eV below r²SCAN's, and its conduction-band bottom 0.04 eV above r²SCAN's, whose gap is 5.66 eV with the supercell's settings. Unless it is said below, a deep level stays put while those edges move, so its depth changes by that edge's shift.", "The defect's levels aren't settled, since at a charge of +3 a run didn't finish or didn't settle.", "The study goes on without counting those runs of the defect, so none of the numbers below is settled. As the Fermi level rises through the gap, the defect's charge goes from +2 to +1, then 0, then −1. (+2/+1) lies 0.54 eV above the valence-band top and 6.00 eV below the conduction-band bottom. (+1/0) lies 1.94 eV above the valence-band top and 4.60 eV below the conduction-band bottom. (0/−1) lies 2.94 eV above the valence-band top and 3.59 eV below the conduction-band bottom.", "At a charge of −1, it has 6 O at 2.30 Å, where Mg had 6 O at 2.10 Å. At a charge of 0, with one unpaired electron and 45% of the atoms' spin on one Ag, it has 6 O at 2.18 to 2.30 Å, where Mg had 6 O at 2.10 Å. At a charge of +1, with two unpaired electrons and 37% of the atoms' spin on one Ag, it has 6 O at 2.16 Å, where Mg had 6 O at 2.10 Å. At a charge of +2, with one unpaired electron and 75% of the atoms' spin on one Ag and two O, it has 6 O at 2.03 to 2.18 Å, where Mg had 6 O at 2.10 Å.", "Formation energy, not settled: 1.95 eV with the Fermi level in mid-gap (−0.20 eV at the valence-band top and −1.32 eV at the conduction-band bottom), under the conditions of growth that favour the defect most, with chemical potentials, counted from the elements at 0 K, of 0.00 eV for Ag and −4.85 eV for Mg, in equilibrium with elemental Ag and O₂ gas at 1000 K and 1 bar. Where the energy is below zero, the defect would form until it had moved the Fermi level.", "At a charge of 0 the defect can capture an electron from the conduction-band bottom, which frees 3.59 eV. Its luminescence isn't settled, since its levels aren't, so these numbers are only for information. The atoms then move, by 1.2 amu^½ Å in mass-weighted distance, and give 1.22 eV to phonons, so the emission peaks at 2.37 eV. Of that relaxation, 0.49 eV is the correction for the cell's size, mostly for the ions' polarisation beyond it. The motion and its forces are only those within the cell. By the forces that set off that motion, the phonons' mean energy is 78 meV, and so the Huang–Rhys factor is 16. That makes the band 0.73 eV wide at half its height in the cold, and 0.76 eV at 300 K. The two states' parabolas cross 1.1 eV up, which is the classical barrier to capture without light. Any error in HSE06's gap passes into these energies.", "At a charge of +3 at least one starting structure didn't settle, or moved atoms too far out for this cell, and is left out. Where Ag has a partly filled d or f shell, its levels are less sure, since r²SCAN misplaces such a shell.", "The chemical potentials rest on energies at 0 K in r²SCAN, by our DFT code, of the elements, the host and any competing phases, each relaxed within its symmetry and searched for lower magnetic states in small cells. Those phases were picked from lists of known and predicted crystals by earlier calculations and learned potentials' estimates, so one may have been missed. Unmeasured cells that seem to be only the host with a little of the guest weren't counted."], "on HSE06": ["The defect's levels aren't settled, since at a charge of +3 a run didn't finish or didn't settle. The study goes on without counting those runs of the defect, so none of the numbers below is settled.", "Our DFT code then relaxed the perfect cell and seven of the defect's structures in HSE06, on the same lattice. The perfect cell's atoms hardly moved. The valence-band top is the perfect cell's highest level, moved by HSE06's step from its k-point to the true top, and the gap of 6.5 eV is HSE06's by our DFT code.", "At each structure's end our DFT code searched for a lower electronic state, with the net spin free. The atoms were held in that search, so it can miss a state that is lower only once they have moved. For the states that count it found none more than 0.03 eV lower.", "As the Fermi level rises through the gap, the defect's charge goes from +2 to +1, then 0, then −1. (+2/+1) lies 0.25 eV above the valence-band top and 6.29 eV below the conduction-band bottom. (+1/0) lies 1.62 eV above the valence-band top and 4.92 eV below the conduction-band bottom. (0/−1) lies 2.68 eV above the valence-band top and 3.86 eV below the conduction-band bottom.", "Counting from the valence-band top, the study from r²SCAN's energies, in the same gap, has (+2/+1) at 0.54 eV; (+1/0) at 1.94 eV; (0/−1) at 2.94 eV.", "At a charge of −1, it has 6 O at 2.30 Å, where Mg had 6 O at 2.10 Å. At a charge of 0, with one unpaired electron and 48% of the atoms' spin on one Ag, it has 6 O at 2.16 to 2.30 Å, where Mg had 6 O at 2.10 Å. At a charge of +1, with two unpaired electrons and 39% of the atoms' spin on one Ag, it has 6 O at 2.15 Å, where Mg had 6 O at 2.10 Å. At a charge of +2, with one unpaired electron and 77% of the atoms' spin on one Ag and two O, it has 6 O at 2.01 to 2.17 Å, where Mg had 6 O at 2.10 Å.", "The defect's own relaxation in HSE06 gained 0.10 eV at +3, 0.05 eV at +2, 0.01 eV at +1, 0.01 eV at 0, 0.00 eV at −1, 0.01 eV at −2 and 0.00 eV at −3.", "At a charge of 0 the defect can capture an electron from the conduction-band bottom, which frees 3.86 eV. Its luminescence isn't settled, since its levels aren't, so these numbers are only for information. The atoms then move, by 1.3 amu^½ Å in mass-weighted distance, and give 1.43 eV to phonons, so the emission peaks at 2.42 eV. Of that relaxation, 0.50 eV is the correction for the cell's size, mostly for the ions' polarisation beyond it. The motion and its forces are only those within the cell. By the forces that set off that motion, the phonons' mean energy is 78 meV, and so the Huang–Rhys factor is 18. That makes the band 0.79 eV wide at half its height in the cold, and 0.83 eV at 300 K. The two states' parabolas cross 1.0 eV up, which is the classical barrier to capture without light. Any error in HSE06's gap passes into these energies.", "At a charge of +3 at least one starting structure didn't settle, or moved atoms too far out for this cell, and is left out. Where Ag has a partly filled d or f shell, its levels are less sure, since its starting structures and spins come from semilocal functionals, and a hybrid too can misplace such a shell. That near the valence-band top, and at so high a charge, (+2/+1) may not lie in the gap at all, given the error of the correction for the cell's size."], "on DD-RSH-CAM": ["The defect's levels aren't settled, since at a charge of +3 a run didn't finish or didn't settle. The study goes on without counting those runs of the defect, so none of the numbers below is settled.", "Our DFT code then relaxed the perfect cell and seven of the defect's structures in DD-RSH-CAM, on the same lattice. The perfect cell's atoms hardly moved. The valence-band top is the perfect cell's highest level, moved by DD-RSH-CAM's step from its k-point to the true top, and the gap of 8.5 eV is DD-RSH-CAM's by our DFT code. DD-RSH-CAM's share of exact exchange falls from 100% at short range to 33% at long range, which is the inverse of the crystal's electronic permittivity, and is half way between at 0.3 Å.", "At each structure's end our DFT code searched for a lower electronic state, with the net spin free. The atoms were held in that search, so it can miss a state that is lower only once they have moved. For the states that count it found none more than 0.03 eV lower.", "As the Fermi level rises through the gap, the defect's charge goes from +3 to +2, then +1, then 0, then −1. (+3/+2) lies 0.61 eV above the valence-band top and 7.91 eV below the conduction-band bottom. (+2/+1) lies 1.05 eV above the valence-band top and 7.47 eV below the conduction-band bottom. (+1/0) lies 2.66 eV above the valence-band top and 5.87 eV below the conduction-band bottom. (0/−1) lies 3.84 eV above the valence-band top and 4.69 eV below the conduction-band bottom.", "Counting from the valence-band top, the study from r²SCAN's energies, in HSE06's gap of 6.5 eV, has (+2/+1) at 0.54 eV; (+1/0) at 1.94 eV; (0/−1) at 2.94 eV. That puts (+2/+1) 6.00 eV, (+1/0) 4.60 eV and (0/−1) 3.59 eV below HSE06's conduction-band bottom.", "At a charge of −1, it has 6 O at 2.30 Å, where Mg had 6 O at 2.10 Å. At a charge of 0, with one unpaired electron and 52% of the atoms' spin on one Ag, it has 6 O at 2.16 to 2.31 Å, where Mg had 6 O at 2.10 Å. At a charge of +1, with two unpaired electrons and 40% of the atoms' spin on one Ag, it has 6 O at 2.13 Å, where Mg had 6 O at 2.10 Å. At a charge of +2, with one unpaired electron and 79% of the atoms' spin on one Ag and two O, it has 6 O at 1.98 to 2.18 Å, where Mg had 6 O at 2.10 Å. At a charge of +3, it has 6 O at 1.97 Å, where Mg had 6 O at 2.10 Å.", "The defect's own relaxation in DD-RSH-CAM gained 0.28 eV at +3, 0.14 eV at +2, 0.04 eV at +1, 0.03 eV at 0, 0.01 eV at −1, 0.01 eV at −2 and 0.01 eV at −3.", "At a charge of 0 the defect can capture an electron from the conduction-band bottom, which frees 4.69 eV. Its luminescence isn't settled, since its levels aren't, so these numbers are only for information. The atoms then move, by 1.4 amu^½ Å in mass-weighted distance, and give 1.49 eV to phonons, so the emission peaks at 3.20 eV. Of that relaxation, 0.51 eV is the correction for the cell's size, mostly for the ions' polarisation beyond it. The motion and its forces are only those within the cell. By the forces that set off that motion, the phonons' mean energy is 79 meV, and so the Huang–Rhys factor is 19. That makes the band 0.81 eV wide at half its height in the cold, and 0.85 eV at 300 K. The two states' parabolas cross 1.7 eV up, which is the classical barrier to capture without light. Any error in DD-RSH-CAM's gap passes into these energies.", "At a charge of +3 at least one starting structure didn't settle, or moved atoms too far out for this cell, and is left out. Where Ag has a partly filled d or f shell, its levels are less sure, since its starting structures and spins come from semilocal functionals, and a hybrid too can misplace such a shell.", "No charge more positive than +3 was calculated, though it may reach one, so a level may be missing, and the formation energy too high."]}, "run_times": ["HSE06 single point, with a search for lower states, in our DFT code (78 atoms): 170 s on 8 vCPUs (AMD EPYC).", "HSE06 relaxation, with a search for lower states, in our DFT code (78 atoms): 87 s on 8 vCPUs (AMD EPYC).", "HSE06 band edges of the host in our DFT code (2 atoms): 5 s on 16 vCPUs (AMD EPYC).", "HSE06 relaxation, with a search for lower states, in our DFT code, 7 runs (78 atoms): 13 to 23 s each on one H200.", "DD-RSH-CAM single point, with a search for lower states, in our DFT code (78 atoms): 275 s on 8 vCPUs (AMD EPYC).", "DD-RSH-CAM relaxation, with a search for lower states, in our DFT code (78 atoms): 150 s on 8 vCPUs (AMD EPYC).", "DD-RSH-CAM band edges of the host in our DFT code (2 atoms): 6 s on 16 vCPUs (AMD EPYC).", "DD-RSH-CAM relaxation, with a search for lower states, in our DFT code, 7 runs (78 atoms): 24 to 85 s each on one H200.", "HSE06 single point, with a search for lower states, in our DFT code (78 atoms): 9 s on one H200.", "DD-RSH-CAM single point, with a search for lower states, in our DFT code (78 atoms): 11 s on one H200."]}